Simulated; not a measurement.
{"formula": "TiIr5", "space_group": "Cmmm", "property": "electric field gradients and quadrupole couplings", "method": {"name": "r²SCAN", "program": "dft", "known_error": "These runs use's own PAW data, which differ from the ground state's."}, "notes": ["The gradients are for atoms at rest. Vzz is the tensor's principal value of largest size. A coupling is the size of eQVzz/h, for the isotope's tabulated quadrupole moment Q (Stone, IAEA, INDC(NDS)-0833, 2021). A site's number counts its element's sites in the structure's order.", "Spin–orbit coupling is left out, which can move the gradients at and beside Ir. In our tests it moved some heavy elements' by next to nothing, and Bi's in Bi₂Se₃ by over half."], "caution": "Some of these results are doubtful; see the notes after them.", "values": {"sites": {"Ti": {"Vzz_1e21_V_per_m2": 1.17, "asymmetry": 0.33, "isotope": "49Ti", "quadrupole_coupling_size_MHz": 6.99, "highest_NQR_line_MHz": 1.48}, "Ir1": {"Vzz_1e21_V_per_m2": -7.38, "asymmetry": 0.89, "Vzz_axis": "along b", "isotope": "191Ir", "quadrupole_coupling_size_MHz": 146, "highest_NQR_line_MHz": 81.8}, "Ir2": {"Vzz_1e21_V_per_m2": 2.55, "asymmetry": 0.35, "Vzz_axis": "along b", "isotope": "191Ir", "quadrupole_coupling_size_MHz": 50.2, "highest_NQR_line_MHz": 25.6}, "Ir3": {"Vzz_1e21_V_per_m2": 3.78, "asymmetry": 0.91, "Vzz_axis": "along b", "isotope": "191Ir", "quadrupole_coupling_size_MHz": 74.5, "highest_NQR_line_MHz": 42.1}}}, "structure": {"cell": {"a": 3.841, "b": 11.603, "c": 3.844}, "sites": [["Ti", "2a", 0, 0, 0], ["Ir", "2c", 0.5, 0, 0.5], ["Ir", "4i", 0, 0.3358, 0], ["Ir", "4j", 0, 0.1677, 0.5]], "relaxed_in": "r²SCAN", "starting_structure": "a calculated one from the Alexandria database"}, "ground_state": {"method": "r²SCAN", "program": "dft", "energy_above_hull_meV_per_atom": 40, "magnetic_order": "none"}, "notes_on_the_results": {"notes": ["By Löwdin's projections in the DFT code, Ir1's d orbitals hold 7.88 electrons, and dxy + dx²−y² − (dxz + dyz)/2 − dz² is +0.09, with z along the axis of Vzz; Ir2's d orbitals hold 7.89 electrons, and dxy + dx²−y² − (dxz + dyz)/2 − dz² is −0.03, with z along the axis of Vzz; Ir3's d orbitals hold 7.91 electrons, and dxy + dx²−y² − (dxz + dyz)/2 − dz² is −0.02, with z along the axis of Vzz. These counts move charge from anions to cations, so they compare only between sites with like neighbours, and to about 0.03 electron. A positive imbalance makes Vzz more positive, but uneven p orbitals, which aren't counted, often outweigh it.", "The gradient at Ir1, Ir2 and Ir3 is less sure than the known error says.", "At Ti, a coarser mesh of k-points may change the gradient by up to a quarter, or by 0.04 × 10²¹ V/m² where it is small.", "Where the asymmetry is near 1, Vzz's sign and axis say little."]}, "run_times": {"this_property": ["r²SCAN single point with electric field gradients (6 atoms, 4,500 k-points): 76 s on 4 vCPUs (Intel Xeon).", "r²SCAN single point with electric field gradients on a coarser k-mesh as a check (6 atoms, 2,112 k-points): 18 s on 4 vCPUs (Intel Xeon).", "r²SCAN single point (6 atoms, 972 k-points): 20 s on 4 vCPUs (AMD EPYC).", "Together these used 7.6 vCPU-minutes."]}}